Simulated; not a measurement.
{"material": "β-In₀.₂₅Ga₁.₇₅O₃/β-Al₁.₅In₀.₅O₃ on β-Ga₂O₃(001)", "family": "junctions of β-Ga₂O₃'s alloys", "design": {"substrate": "beta-Ga2O3", "face": "001", "first": "beta-In0.25Ga1.75O3", "second": "beta-Al1.5In0.5O3"}, "junction": "β-In₀.₂₅Ga₁.₇₅O₃/β-Al₁.₅In₀.₅O₃ on β-Ga₂O₃(001)", "structure": "β-gallia", "substrate": "β-Ga₂O₃", "face": "(001)", "method": {"program": "dft", "version": "0.2.0 for most permittivities and relaxations of superlattices", "settings": "PAW at 520 eV. Each layer is relaxed in r²SCAN as a strained bulk crystal. Its band edges are those of a dielectric-dependent hybrid, which is PBE0 with its share of exact exchange set once to the inverse of the layer's electronic permittivity in r²SCAN. r²SCAN adds the shifts from a finer k-mesh and from spin–orbit coupling. The potentials at the atoms of an r²SCAN superlattice line up the two layers, whose middles are held while the interfaces relax, and the barriers are the mean of its two interfaces'."}, "check_against_measurements": {"summary": "The barrier for electrons was compared with 10 measured junctions of β-(Al,Ga)₂O₃ on β-Ga₂O₃ (Bhuiyan et al., 2020, 2021 and 2023; Wakabayashi et al., 2018), each a valence offset from photoemission plus measured gaps, with up to 52% Al, which was rounded to eighths. Its mean error was 0.07 eV in a value and 0.12 eV in a change between two junctions, but nine of the ten come from one laboratory and are uncertain by 0.15 to 0.2 eV, and four are on (100), which isn't offered here since its calculated value depends by up to 0.2 eV on where the alloy's cell is cut. The barrier for holes, on which the type of alignment rests, failed its check, and the face's effect, alloys with In or more Al, other substrates and the gaps are unchecked.", "properties": {"barrier for electrons": {"bar": "met", "least_change_taken_as_resolved": "0.2 eV"}}, "failed": {"barrier for holes": "an error in a change of 0.133 eV, against a bar of 0.06 and 0.125 for predicting no change"}}, "warnings": "An alloy is one small ordered cell, the interfaces are undoped, and the atoms don't vibrate. Whether a layer could be grown, or would relax its strain, separate or take another structure, is untested.", "definitions": "The barrier for electrons is the second layer's conduction edge less the first's, and that for holes is the first's valence edge less the second's. Of the four methods, the last is the result, and the only one that the check against measurements speaks of. The substrate only sets the lattice in the plane. Strain is positive under tension, against a lattice that in an alloy is interpolated linearly between calculated ones.", "barriers_from_the_first_layer_into_the_second_eV": {"r²SCAN": {"electrons": 0.888, "holes": -0.083}, "HSE06": {"electrons": 0.778, "holes": -0.043}, "dielectric-dependent hybrid": {"electrons": 0.951, "holes": 0.293}, "that hybrid with spin–orbit coupling": {"electrons": 0.951, "holes": 0.294}}, "calculated_alignment": "straddling (type I)", "layers": [{"material": "β-In₀.₂₅Ga₁.₇₅O₃", "is_an_ordered_model_of_an_alloy": true, "strains_along_the_cell_vectors_in_the_plane_percent": [-1.46, -1.52], "principal_strains_in_the_plane_percent": [-1.52, -1.46], "strain_along_the_growth_percent": 1.17, "mean_bonds_A": {"In–O": 2.132, "Ga–O": 1.998, "Ga–O in tetrahedra": 1.841}, "electronic_permittivity_r2scan": 3.8, "share_of_exact_exchange": 0.263, "orbitals_of_the_edges_r2scan": {"valence": {"O 2p": 0.981, "Ga 4p": 0.006, "Ga 3d": 0.006}, "conduction": {"O 2s": 0.312, "O 2p": 0.015, "In 5s": 0.109, "Ga 4s": 0.548, "Ga 4p": 0.015}}, "gap_eV": {"r²SCAN": 2.886, "HSE06": 4.015, "dielectric-dependent hybrid": 4.862, "that hybrid with spin–orbit coupling": 4.863}, "structure_before_relaxing_A": {"symbols": ["O", "O", "O", "O", "O", "O", "O", "O", "O", "O", "O", "O", "In", "Ga", "Ga", "Ga", "Ga", "Ga", "Ga", "Ga"], "cell": [[12.254, 0.0, 0.0], [0.0, 3.039, 0.0], [-1.362959, 0.0, 5.754953]], "positions": [[1.871985, 0.0, 0.633045], [7.998985, 1.5195, 0.633045], [5.727704, 0.0, 1.479023], [11.854704, 1.5195, 1.479023], [9.538445, 0.0, 2.514914], [3.411445, 1.5195, 2.514914], [1.352596, 0.0, 3.240038], [7.479596, 1.5195, 3.240038], [5.163338, 0.0, 4.27593], [-0.963662, 1.5195, 4.27593], [9.019057, 0.0, 5.121908], [2.892057, 1.5195, 5.121908], [7.659671, 0.0, 1.807055], [1.532671, 1.5195, 1.807055], [3.23137, 0.0, 3.947898], [9.35837, 1.5195, 3.947898], [10.871733, 0.0, 1.179765], [4.744733, 1.5195, 1.179765], [0.019308, 0.0, 4.575187], [6.146308, 1.5195, 4.575187]]}, "structure_after_relaxing_A": {"symbols": ["O", "O", "O", "O", "O", "O", "O", "O", "O", "O", "O", "O", "In", "Ga", "Ga", "Ga", "Ga", "Ga", "Ga", "Ga"], "cell": [[12.254, 0.0, 0.0], [0.0, 3.039, 0.0], [-1.348804, 0.0, 5.770142]], "positions": [[1.914232, -0.0, 0.655582], [8.081377, 1.5195, 0.494551], [5.555045, -0.0, 1.369079], [11.887179, 1.5195, 1.488186], [9.664921, 0.0, 2.616802], [3.373183, 1.5195, 2.511165], [1.341312, -0.0, 3.234414], [7.525289, 1.5195, 3.375339], [5.130381, -0.0, 4.235739], [-0.883006, 1.5195, 4.35643], [9.134903, -0.0, 5.192233], [2.839735, 1.5195, 5.059643], [7.617232, -0.0, 1.838399], [1.504669, 1.5195, 1.83345], [3.221014, 0.0, 3.899001], [9.467728, 1.5195, 4.037418], [10.899657, -0.0, 1.215373], [4.568241, 1.5195, 1.082777], [0.099043, -0.0, 4.63752], [6.109826, 1.5195, 4.568321]]}}, {"material": "β-Al₁.₅In₀.₅O₃", "is_an_ordered_model_of_an_alloy": true, "strains_along_the_cell_vectors_in_the_plane_percent": [-0.24, 0.13], "principal_strains_in_the_plane_percent": [-0.24, 0.13], "strain_along_the_growth_percent": 0.71, "mean_bonds_A": {"In–O": 2.14, "Al–O": 1.969, "Al–O in tetrahedra": 1.774}, "electronic_permittivity_r2scan": 3.22, "share_of_exact_exchange": 0.311, "orbitals_of_the_edges_r2scan": {"valence": {"O 2p": 0.969, "Al 3p": 0.02}, "conduction": {"O 2s": 0.283, "O 2p": 0.092, "In 5s": 0.323, "In 5p": 0.02, "Al 3s": 0.275, "Al 3p": 0.008}}, "gap_eV": {"r²SCAN": 3.691, "HSE06": 4.75, "dielectric-dependent hybrid": 6.106, "that hybrid with spin–orbit coupling": 6.107}, "structure_before_relaxing_A": {"symbols": ["O", "O", "O", "O", "O", "O", "O", "O", "O", "O", "O", "O", "In", "Al", "In", "Al", "Al", "Al", "Al", "Al"], "cell": [[12.254, 0.0, 0.0], [0.0, 3.039, 0.0], [-1.300396, 0.0, 5.625467]], "positions": [[1.878866, 0.0, 0.618801], [8.005866, 1.5195, 0.618801], [5.743782, 0.0, 1.445745], [11.870782, 1.5195, 1.445745], [9.565785, 0.0, 2.458329], [3.438785, 1.5195, 2.458329], [1.387819, 0.0, 3.167138], [7.514819, 1.5195, 3.167138], [5.209822, 0.0, 4.179722], [-0.917178, 1.5195, 4.179722], [9.074737, 0.0, 5.006666], [2.947737, 1.5195, 5.006666], [7.679316, 0.0, 1.766397], [1.552316, 1.5195, 1.766397], [3.274288, 0.0, 3.859071], [9.401288, 1.5195, 3.859071], [10.884559, 0.0, 1.153221], [4.757559, 1.5195, 1.153221], [0.069045, 0.0, 4.472247], [6.196045, 1.5195, 4.472247]]}, "structure_after_relaxing_A": {"symbols": ["O", "O", "O", "O", "O", "O", "O", "O", "O", "O", "O", "O", "In", "Al", "In", "Al", "Al", "Al", "Al", "Al"], "cell": [[12.254, 0.0, 0.0], [0.0, 3.039, 0.0], [-1.246663, 0.0, 5.663421]], "positions": [[1.683482, 0.0, 0.548775], [8.047202, 1.5195, 0.525741], [5.556255, 0.0, 1.445821], [11.84022, 1.5195, 1.429477], [9.773254, 0.0, 2.567718], [3.308078, 1.5195, 2.236022], [1.234083, 0.0, 3.095703], [7.699259, 1.5195, 3.427398], [5.451082, 0.0, 4.217599], [-0.832883, 1.5195, 4.233943], [9.323855, 0.0, 5.114646], [2.960135, 1.5195, 5.13768], [7.696657, 0.0, 1.880711], [1.418769, 1.5195, 1.678308], [3.31068, 0.0, 3.78271], [9.588568, 1.5195, 3.985113], [10.962471, 0.0, 1.193935], [4.691113, 1.5195, 1.126756], [0.044866, 0.0, 4.469486], [6.316225, 1.5195, 4.536665]]}}], "superlattice": {"thicknesses_A": {"β-Al₁.₅In₀.₅O₃": 14.2, "β-In₀.₂₅Ga₁.₇₅O₃": 14.4}, "atoms_held": [1, 4, 7, 10, 13, 16, 19, 21, 23, 25, 26, 28, 31, 34, 37, 39, 41, 44, 46, 48, 51, 53, 54, 56, 58, 60, 63, 66, 69, 72, 75, 78, 80, 82, 85, 88, 91, 93, 95, 98], "structure_before_relaxing_A": {"symbols": ["O", "O", "O", "O", "O", "O", "O", "O", "O", "O", "O", "O", "O", "O", "O", "O", "O", "O", "O", "O", "O", "O", "O", "O", "O", "O", "O", "O", "O", "O", "In", "In", "In", "Al", "Al", "Al", "In", "In", "Al", "Al", "Al", "Al", "Al", "Al", "Al", "Al", "Al", "Al", "Al", "Al", "O", "O", "O", "O", "O", "O", "O", "O", "O", "O", "O", "O", "O", "O", "O", "O", "O", "O", "O", "O", "O", "O", "O", "O", "O", "O", "O", "O", "O", "O", "In", "In", "Ga", "Ga", "Ga", "Ga", "Ga", "Ga", "Ga", "Ga", "Ga", "Ga", "Ga", "Ga", "Ga", "Ga", "Ga", "Ga", "Ga", "Ga"], "cell": [[12.254, 0.0, 0.0], [0.0, 3.039, 0.0], [5.765332, 0.0, 28.583908]], "positions": [[1.683482, 0.0, 0.548775], [12.690819, 0.0, 6.212196], [11.444156, 0.0, 11.875617], [8.047202, 1.5195, 0.525741], [6.800539, 1.5195, 6.189162], [5.553876, 1.5195, 11.852583], [5.556255, 0.0, 1.445821], [4.309592, 0.0, 7.109242], [3.062929, 0.0, 12.772663], [11.84022, 1.5195, 1.429477], [10.593557, 1.5195, 7.092898], [9.346894, 1.5195, 12.756319], [9.773254, 0.0, 2.567718], [8.526591, 0.0, 8.231139], [7.279928, 0.0, 13.89456], [3.308078, 1.5195, 2.236022], [2.061415, 1.5195, 7.899443], [13.068752, 1.5195, 13.562864], [1.234083, 0.0, 3.095703], [12.24142, 0.0, 8.759124], [7.699259, 1.5195, 3.427398], [6.452596, 1.5195, 9.090819], [5.451082, 0.0, 4.217599], [4.204419, 0.0, 9.88102], [11.421117, 1.5195, 4.233943], [10.174454, 1.5195, 9.897364], [9.323855, 0.0, 5.114646], [8.077192, 0.0, 10.778067], [2.960135, 1.5195, 5.13768], [13.967472, 1.5195, 10.801101], [7.696657, 0.0, 1.880711], [6.449994, 0.0, 7.544132], [5.203331, 0.0, 13.207553], [1.418769, 1.5195, 1.678308], [12.426106, 1.5195, 7.341729], [11.179443, 1.5195, 13.00515], [3.31068, 0.0, 3.78271], [2.064017, 0.0, 9.446131], [9.588568, 1.5195, 3.985113], [8.341905, 1.5195, 9.648534], [10.962471, 0.0, 1.193935], [9.715808, 0.0, 6.857356], [8.469145, 0.0, 12.520777], [4.691113, 1.5195, 1.126756], [3.44445, 1.5195, 6.790177], [14.451787, 1.5195, 12.453598], [12.298866, 0.0, 4.469486], [11.052203, 0.0, 10.132907], [6.316225, 1.5195, 4.536665], [5.069562, 1.5195, 10.200086], [10.377172, 0.0, 17.699205], [9.028368, 0.0, 23.469347], [4.290317, 1.5195, 17.538174], [15.195513, 1.5195, 23.308316], [14.017985, 0.0, 18.412702], [12.669181, 0.0, 24.182844], [8.096119, 1.5195, 18.531809], [6.747315, 1.5195, 24.301951], [5.873861, 0.0, 19.660425], [16.779057, 0.0, 25.430567], [11.836123, 1.5195, 19.554788], [10.487319, 1.5195, 25.32493], [11.153056, 0.0, 14.507895], [9.804252, 0.0, 20.278037], [8.455448, 0.0, 26.048179], [5.083033, 1.5195, 14.64882], [15.988229, 1.5195, 20.418962], [14.639425, 1.5195, 26.189104], [14.942125, 0.0, 15.50922], [13.593321, 0.0, 21.279362], [12.244517, 0.0, 27.049504], [8.928738, 1.5195, 15.629911], [7.579934, 1.5195, 21.400053], [6.23113, 1.5195, 27.170195], [6.692647, 0.0, 16.465714], [5.343843, 0.0, 22.235856], [16.249039, 0.0, 28.005998], [12.651479, 1.5195, 16.333124], [11.302675, 1.5195, 22.103266], [9.953871, 1.5195, 27.873408], [3.826172, 0.0, 18.882022], [14.731368, 0.0, 24.652164], [9.967609, 1.5195, 18.877073], [8.618805, 1.5195, 24.647215], [13.032758, 0.0, 15.172482], [11.683954, 0.0, 20.942624], [10.33515, 0.0, 26.712766], [7.025472, 1.5195, 15.310899], [5.676668, 1.5195, 21.081041], [16.581864, 1.5195, 26.851183], [7.108597, 0.0, 18.258996], [5.759793, 0.0, 24.029138], [13.031181, 1.5195, 18.1264], [11.682377, 1.5195, 23.896542], [9.910787, 0.0, 15.911001], [8.561983, 0.0, 21.681143], [7.213179, 0.0, 27.451285], [3.66757, 1.5195, 15.841802], [14.572766, 1.5195, 21.611944], [13.223962, 1.5195, 27.382086]]}, "structure_after_relaxing_A": {"symbols": ["O", "O", "O", "O", "O", "O", "O", "O", "O", "O", "O", "O", "O", "O", "O", "O", "O", "O", "O", "O", "O", "O", "O", "O", "O", "O", "O", "O", "O", "O", "In", "In", "In", "Al", "Al", "Al", "In", "In", "Al", "Al", "Al", "Al", "Al", "Al", "Al", "Al", "Al", "Al", "Al", "Al", "O", "O", "O", "O", "O", "O", "O", "O", "O", "O", "O", "O", "O", "O", "O", "O", "O", "O", "O", "O", "O", "O", "O", "O", "O", "O", "O", "O", "O", "O", "In", "In", "Ga", "Ga", "Ga", "Ga", "Ga", "Ga", "Ga", "Ga", "Ga", "Ga", "Ga", "Ga", "Ga", "Ga", "Ga", "Ga", "Ga", "Ga"], "cell": [[12.254, 0.0, 0.0], [0.0, 3.039, 0.0], [5.765332, 0.0, 28.583908]], "positions": [[1.749776, 0.0, 0.637549], [12.690819, 0.0, 6.212196], [11.477541, 0.0, 11.889148], [8.018288, 1.5195, 0.498032], [6.800539, 1.5195, 6.189162], [5.57719, 1.5195, 11.831511], [5.520631, -0.0, 1.366173], [4.309592, 0.0, 7.109242], [3.034858, -0.0, 12.745292], [11.856995, 1.5195, 1.421509], [10.593557, 1.5195, 7.092898], [9.381419, 1.5195, 12.802272], [9.760131, -0.0, 2.561941], [8.526591, 0.0, 8.231139], [7.253395, -0.0, 13.858383], [3.331001, 1.5195, 2.230502], [2.061415, 1.5195, 7.899443], [13.0839, 1.5195, 13.689474], [1.24477, 0.0, 3.113802], [12.24142, 0.0, 8.759124], [7.690133, 1.5195, 3.409786], [6.452596, 1.5195, 9.090819], [5.462011, -0.0, 4.205078], [4.204419, 0.0, 9.88102], [11.420035, 1.5195, 4.21942], [10.174454, 1.5195, 9.897364], [9.323855, 0.0, 5.114646], [8.100104, 0.0, 10.787172], [2.960135, 1.5195, 5.13768], [13.944279, 1.5195, 10.813012], [7.665419, -0.0, 1.855056], [6.449994, 0.0, 7.544132], [5.156095, -0.0, 13.16438], [1.432235, 1.5195, 1.737425], [12.426106, 1.5195, 7.341729], [11.234901, 1.5195, 13.035648], [3.339813, 0.0, 3.778657], [2.064017, 0.0, 9.446131], [9.578394, 1.5195, 3.97885], [8.341905, 1.5195, 9.648534], [10.962052, 0.0, 1.209606], [9.715808, 0.0, 6.857356], [8.496424, 0.0, 12.530131], [4.656163, 1.5195, 1.025376], [3.44445, 1.5195, 6.790177], [14.405919, 1.5195, 12.491306], [12.298866, 0.0, 4.469486], [11.060512, 0.0, 10.143606], [6.316225, 1.5195, 4.536665], [5.065525, 1.5195, 10.194941], [10.384775, -0.0, 17.694409], [9.028368, 0.0, 23.469347], [4.265252, 1.5195, 17.531953], [15.195513, 1.5195, 23.308316], [14.017985, 0.0, 18.412702], [12.672039, 0.0, 24.187828], [8.096119, 1.5195, 18.531809], [6.753617, 1.5195, 24.294391], [5.873861, 0.0, 19.660425], [16.769413, -0.0, 25.43181], [11.836123, 1.5195, 19.554788], [10.483368, 1.5195, 25.324658], [11.10697, -0.0, 14.425158], [9.804252, 0.0, 20.278037], [8.462818, 0.0, 26.063931], [5.064367, 1.5195, 14.682564], [15.988229, 1.5195, 20.418962], [14.644974, 1.5195, 26.206706], [14.881837, -0.0, 15.503094], [13.593321, 0.0, 21.279362], [12.243829, -0.0, 27.029559], [8.938628, 1.5195, 15.648489], [7.579934, 1.5195, 21.400053], [6.209578, 1.5195, 27.102416], [6.70308, -0.0, 16.454082], [5.343843, 0.0, 22.235856], [16.276585, 0.0, 28.069914], [12.610439, 1.5195, 16.302698], [11.302675, 1.5195, 22.103266], [10.021594, 1.5195, 27.906426], [3.826172, 0.0, 18.882022], [14.739727, 0.0, 24.652723], [9.967609, 1.5195, 18.877073], [8.620821, 1.5195, 24.641893], [12.961071, -0.0, 15.116429], [11.683954, 0.0, 20.942624], [10.332815, 0.0, 26.714217], [7.046771, 1.5195, 15.295913], [5.676668, 1.5195, 21.081041], [16.560635, 1.5195, 26.883456], [7.111096, -0.0, 18.249141], [5.759793, 0.0, 24.029138], [13.022198, 1.5195, 18.104499], [11.682377, 1.5195, 23.896542], [9.927335, -0.0, 15.895276], [8.561983, 0.0, 21.681143], [7.168824, -0.0, 27.418291], [3.619103, 1.5195, 15.846778], [14.572766, 1.5195, 21.611944], [13.21072, 1.5195, 27.368317]]}}, "run_times": ["r²SCAN relaxation of a strained layer in the DFT code (20 atoms): 48 s on 16 vCPUs (AMD EPYC).", "r²SCAN bands and permittivity of a strained layer in the DFT code (20 atoms): 403 s on 16 vCPUs (AMD EPYC).", "r²SCAN, HSE06, dielectric-dependent hybrid and spin–orbit levels of a strained layer in the DFT code (20 atoms): 144 s on 16 vCPUs (Intel Xeon).", "r²SCAN relaxation of a strained layer in the DFT code (20 atoms): 19 s on 16 vCPUs (AMD EPYC).", "r²SCAN bands and permittivity of a strained layer in the DFT code (20 atoms): 83 s on 16 vCPUs (Intel Xeon).", "r²SCAN, HSE06, dielectric-dependent hybrid and spin–orbit levels of a strained layer in the DFT code (20 atoms): 45 s on 16 vCPUs (AMD EPYC).", "r²SCAN relaxation of the superlattice (100 atoms): 95 s on 16 vCPUs (AMD EPYC)."]}